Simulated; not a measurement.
{"formula": "Ca2RhGa12", "space_group": "P4/mmm", "property": "electric field gradients and quadrupole couplings", "method": {"name": "r²SCAN", "program": "dft", "known_error": "In our tests on 74 crystals, 83 quadrupole couplings of various elements lay typically 10% from the measured ones, and within 25% four times in five, though small ones can be far off."}, "notes": ["The gradients are for atoms at rest. Vzz is the tensor's principal value of largest size. A coupling is the size of eQVzz/h, for the isotope's tabulated quadrupole moment Q (Stone, IAEA, INDC(NDS)-0833, 2021). A site's number counts its element's sites in the structure's order."], "caution": "Some of these results are doubtful; see the notes after them.", "values": {"sites": {"Ca": {"Vzz_1e21_V_per_m2": 1.05, "asymmetry": 0.0, "isotope": "43Ca", "quadrupole_coupling_size_MHz": 1.04, "highest_NQR_line_MHz": 0.222}, "Rh": {"Vzz_1e21_V_per_m2": null}, "Ga1": {"Vzz_1e21_V_per_m2": -1.4, "asymmetry": 0.0, "Vzz_axis": "along c (towards a neighbouring Ga)", "isotope": "69Ga", "quadrupole_coupling_size_MHz": 5.8, "highest_NQR_line_MHz": 2.9}, "Ga2": {"Vzz_1e21_V_per_m2": -2.48, "asymmetry": 0.0, "Vzz_axis": "along c (towards a neighbouring Ga)", "isotope": "69Ga", "quadrupole_coupling_size_MHz": 10.3, "highest_NQR_line_MHz": 5.13}, "Ga3": {"Vzz_1e21_V_per_m2": 6.89, "asymmetry": 0.17, "Vzz_axis": "at right angles to c", "isotope": "69Ga", "quadrupole_coupling_size_MHz": 28.5, "highest_NQR_line_MHz": 14.3}, "Ga4": {"Vzz_1e21_V_per_m2": -8.09, "asymmetry": 0.87, "Vzz_axis": "along c (towards a neighbouring Ga)", "isotope": "69Ga", "quadrupole_coupling_size_MHz": 33.4, "highest_NQR_line_MHz": 18.7}}}, "structure": {"cell": {"a": 4.224, "c": 16.067}, "sites": [["Ca", "2g", 0, 0, 0.2471], ["Rh", "1a", 0, 0, 0], ["Ga", "2h", 0.5, 0.5, 0.1832], ["Ga", "2h", 0.5, 0.5, 0.3348], ["Ga", "4i", 0, 0.5, 0.0867], ["Ga", "4i", 0, 0.5, 0.4234]], "relaxed_in": "r²SCAN", "starting_structure": "a calculated one from the Alexandria database"}, "ground_state": {"method": "r²SCAN", "program": "dft", "energy_above_hull_meV_per_atom": 15, "magnetic_order": "none"}, "notes_on_the_results": {"notes": ["In 10²¹ V/m², Vzz comes out as −1.26 (asymmetry 0.00) at Rh. That isn't given as a value, since it changes much with the k-points.", "At Ga1, a coarser mesh of k-points changes the gradient by 6%.", "At Ga2, a coarser mesh of k-points changes the gradient by 6%.", "By Löwdin's projections, Ga2's p orbital along the axis of Vzz holds 0.79 electrons, and the two across it 0.78 each on average; Ga3's p orbital along the axis of Vzz holds 0.57 electrons, and the two across it 0.72 each on average; Ga4's p orbital along the axis of Vzz holds 0.76 electrons, and the two across it 0.60 each on average. These counts move charge from anions to cations, so they compare only between sites with like neighbours, and to about 0.03 electron. In our tests an imbalance of under 0.2 electron followed the gradient poorly.", "At Ca, a coarser mesh of k-points may change the gradient by up to a quarter, or by 0.04 × 10²¹ V/m² where it is small.", "Where the asymmetry is near 1, Vzz's sign and axis say little.", "The remaining notes are on the crystal's structure and ground state.", "The crystal's relaxation began in space group P4/nbm with 30 atoms in the primitive cell, and ended within 0.03 Å of the higher symmetry of space group P4/mmm."]}, "run_times": {"this_property": ["r²SCAN single point with electric field gradients (15 atoms, 676 k-points): 14 s on 16 vCPUs (Intel Xeon).", "r²SCAN single point with electric field gradients (15 atoms, 288 k-points): 26 s on 4 vCPUs (Intel Xeon).", "r²SCAN single point (15 atoms, 288 k-points): 46 s on 4 vCPUs (Intel Xeon).", "Together these used 8.5 vCPU-minutes."]}}